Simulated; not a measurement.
{"formula": "NbO(N2H6)F5·H2O", "space_group": "Pnma", "property": "Bader charges", "method": {"name": "r²SCAN+rVV10, with Bader's analysis of the density", "program": "our DFT code", "known_error": "In our tests on over 100 crystals, our DFT code's and VASP's mean charges of an element differed by 0.01 e in the median, and by about 0.3 e at most, in perchlorates, where our DFT code's match a calculation with all the electrons."}, "notes": ["Sites are numbered by element in the order of the structure's list, and are given only where an element's atoms differ by 0.05 e or more.", "A Bader charge is not an oxidation state: in a salt it's usually smaller, and in an alloy it also counts how the atoms share the space.", "Our own script averages the atoms' charges, and gives any maximum of the density on a bond between two like atoms of a non-metal or metalloid to those atoms.", "The remaining notes are on the crystal's structure and ground state.", "In a wide-gap oxide of Ti, V, Nb, Ta, Mo or W, the gap in r²SCAN+rVV10 is typically 0 to 15% below the measured edge of absorption, by our tests."], "structure": {"cell": {"a": 9.204, "b": 8.811, "c": 7.504}, "sites": [["N", "8d", 0.0465, 0.0244, 0.0711], ["H", "4c", 0.2714, 0.25, 0.8563], ["H", "4c", 0.3166, 0.25, 0.0586], ["H", "8d", 0.0152, 0.5786, 0.8326], ["H", "8d", 0.0957, 0.5714, 0.1251], ["H", "8d", 0.1258, 0.1004, 0.0221], ["Nb", "4c", 0.1334, 0.25, 0.4737], ["O", "4c", 0.232, 0.25, 0.9777], ["O", "4c", 0.4825, 0.25, 0.1711], ["F", "4c", 0.3323, 0.25, 0.6374], ["F", "8d", 0.073, 0.1, 0.6437], ["F", "8d", 0.2419, 0.0936, 0.3492]], "relaxed_in": "r²SCAN+rVV10", "starting_structure": "a calculated one from the Materials Project"}, "values": {"mean_charges_e": {"N": -0.81, "H": 0.57, "Nb": 3.0, "O": -1.16, "F": -0.73}, "charges_of_unlike_sites_e": {"H1": 0.65, "H2": 0.65, "H3": 0.54, "H4": 0.55, "H5": 0.56, "O1": -1.25, "O2": -1.07, "F1": -0.8, "F2": -0.71, "F3": -0.72}, "mean_basin_volumes_Å3": {"N": 10.8, "H": 1.9, "Nb": 8.9, "O": 16.2, "F": 14.8}}, "ground_state": {"method": "r²SCAN+rVV10", "program": "our DFT code", "energy_above_hull_meV_per_atom": 68, "magnetic_order": "none"}, "run_times": {"this_property": ["Our DFT code, r²SCAN+rVV10 single point with Bader charges (72 atoms, 72 k-points): 27 s on 16 vCPUs (Intel Xeon)."]}}